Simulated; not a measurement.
{"material": "amorphous Ti₃₇Hf₃₆Al₂₇ oxide", "family": "amorphous high-κ oxides", "design": {"base": "Hf", "second": "Al", "second_percent": 27, "third": "Ti", "third_percent": 37, "fourth": null, "fourth_percent": 0, "nitrogen": 0}, "nominal_atomic_percent": {"Al": 9.42, "Hf": 12.57, "O": 65.1, "Ti": 12.91}, "method": "The learned potential PET-MAD-S 1.6 cooled 6 melts of about 102 atoms (starting temperature 4000 to 4400 K) at 87 to 98 K/ps, with its pressure corrected to DFT's, to 45% of their starting temperature, and then to 300 K in a few ps. r²SCAN+rVV10 then relaxed each glass's atoms and volume at 0 K. Springs kept the hot anions from pairing. So fast a quench leaves more disorder than a real glass has, and the composition may really crystallise or unmix. VASP then calculated the cells in r²SCAN+rVV10 at one k-point, without spin. A cell counts as relaxed if no force is over 0.15 eV/Å. A learned potential proposes how the ions follow a strain or a field, and directions in which it slides are pinned. That can leave one cell's modulus a fifth too high. The moduli are Voigt's averages, an upper bound. Neighbours are counted within 1.32 times the cation's usual distance to its three nearest anions, and their means are over the cations. The mean bond length averages each kind of bond's median. The formation energy is from the elements' crystals and molecules, whose runs had their own cutoff and k-meshes, with no correction. The electrons' responses are plain r²SCAN's. The spectrum is of independent electrons on a finer mesh, with the empty bands raised by HSE06's shift. Tauc's line is fitted where α is 30,000 to 200,000 per cm, and no gap is given where it ends well below the cells' lowest transitions. The index is at 633 nm, from ε∞ in a finite field, with that spectrum's dispersion.", "check_against_measurements": {"summary": "Against measurements on dense films and bulk glasses of oxides and oxynitrides, this method's mean error, and its root-mean-square error in a change, were: density 1% low and 5% (45 cases); Young's modulus 18% low and 21% (29 cases); index 1% high and 3% (34 cases); dielectric constant κ 3% low and 37% (76 cases); Tauc gap 13% low and 23% (31 cases, and 1 with no value). Over amorphous materials of all sorts, they were 1% high and 2% for 50 bond lengths, and 1% high and 13% for 53 coordination numbers. No formation energy or thermal conductivity was compared.", "properties": {"density": {"bar": "met", "least_change_taken_as_resolved": "12%"}, "Young's modulus": {"bar": "missed, with an error in a change of 21% (23% among films), against a bar of 11% and 64% for predicting no change", "least_change_taken_as_resolved": "26%"}, "refractive index": {"bar": "missed, with an error in a change of 4.1% among films, against a bar of 3.5% and 19% for predicting no change", "least_change_taken_as_resolved": "7%"}, "dielectric constant κ": {"bar": "missed, with an error in a change of 37% (45% among films), against a bar of 15% and 90% for predicting no change", "least_change_taken_as_resolved": "57%"}, "Tauc gap": {"bar": "missed, with an error in a change of 23%, against a bar of 9% and 39% for predicting no change", "least_change_taken_as_resolved": "26%"}, "mean bond length": {"bar": "missed, with an error in a change of 2.7% among films, against a bar of 2% and 22% for predicting no change", "least_change_taken_as_resolved": "4%"}, "mean coordination number": {"bar": "missed, with an error in a change of 13% (15% among films), against a bar of 10% and 69% for predicting no change", "least_change_taken_as_resolved": "17%"}}}, "density_g_per_cm3": {"mean": 5.972, "standard_error": 0.072, "cells": 6}, "youngs_modulus_gpa": {"mean": 132.988, "standard_error": 5.806, "cells": 6}, "refractive_index": {"mean": 2.107, "standard_error": 0.01, "cells": 4}, "static_dielectric_constant": {"mean": 18.428, "standard_error": 0.484, "cells": 4}, "tauc_gap_ev": {"mean": 4.173, "standard_error": 0.022, "cells": 4}, "mean_coordination": {"mean": 5.692, "standard_error": 0.054, "cells": 6}, "mean_bond_length_angstrom": {"mean": 1.982, "standard_error": 0.004, "cells": 6}, "formation_energy_ev_per_atom": {"mean": -3.43, "standard_error": 0.006, "cells": 6}, "reuss_lower_bound_on_youngs_modulus_gpa": 112.904, "neighbours": {"Al": {"O": {"number": 4.638, "median_distance_angstrom": 1.81}}, "Hf": {"O": {"number": 6.571, "median_distance_angstrom": 2.108}}, "O": {"Al": {"number": 0.674, "median_distance_angstrom": 1.81}, "Hf": {"number": 1.268, "median_distance_angstrom": 2.108}, "Ti": {"number": 1.11, "median_distance_angstrom": 1.942}}, "Ti": {"O": {"number": 5.608, "median_distance_angstrom": 1.942}}}, "spectrum": {"note": "Near and below the gap it includes the defect states that so fast a quench leaves.", "photon_energy_ev": [3.2, 3.7, 4.2, 4.7, 5.2, 5.7, 6.2, 6.7, 7.2], "epsilon_2": [0.0, 0.0, 0.065, 0.455, 1.459, 2.943, 3.467, 3.497, 3.769]}, "notes_on_the_results": {"remarks": ["HSE06's highest filled and lowest empty levels at Γ, which may be a defect's, lie 4.28, 3.83, 3.97, 3.98 eV apart in the cells. It puts the six levels on each side of the gap 1.24 eV further apart, on average, than r²SCAN does.", "Tauc's line is fitted to the cells' mean r²SCAN spectrum of independent electrons, raised by that much, where α is 30,000 to 200,000 cm⁻¹. α first reaches 10,000 cm⁻¹ at 4.40 eV and 100,000 cm⁻¹ at 5.05 eV.", "The cells' own indices are 2.099, 2.088, 2.136, 2.103, and those cells' mean density is 5.924 g/cm³."]}, "run_times": ["melt and quench on the learned potential PET-MAD-S 1.6 (with VASP's single points, to correct its pressure), 6 runs (98 to 103 atoms): 3,355 to 3,997 s each on 4 vCPUs (Intel Xeon).", "r²SCAN+rVV10 relaxation in VASP, 6 runs (98 to 103 atoms): 530 to 2,809 s each on 16 vCPUs (AMD EPYC).", "r²SCAN response to a field in VASP, 4 runs (98 to 103 atoms): 1,004 to 3,064 s each on 16 vCPUs (AMD EPYC, Intel Xeon).", "r²SCAN+rVV10 force constants in VASP, 4 runs (98 to 103 atoms): 624 to 1,112 s each on 16 vCPUs (AMD EPYC).", "r²SCAN+rVV10 elastic constants in VASP, 6 runs (98 to 103 atoms): 994 to 2,118 s each on 16 vCPUs (AMD EPYC).", "HSE06 levels in VASP, 4 runs (98 to 103 atoms): 188 to 284 s each on 16 vCPUs (AMD EPYC).", "r²SCAN optical spectrum in VASP, 4 runs (98 to 103 atoms): 661 to 1,071 s each on 16 vCPUs (AMD EPYC, Intel Xeon)."]}